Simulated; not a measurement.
{"formula": "PdBr2", "space_group": "C2/c", "property": "relaxed structure and formation energy", "method": {"name": "r²SCAN+rVV10", "program": "dft", "known_error": "On crystals of molecules or chains in our tests, it missed measured formation enthalpies by 0.07 eV per atom and volumes by 3% on average. Its competing phases and elements may have used one too. Put on one zero, their energies agreed within 0.13 meV per atom in nine of ten, but about one magnetic run in fifty ended in another state."}, "notes": ["A learned potential took the relaxation's first steps, and DFT finished it. No distortion of lower symmetry was looked for, except any that an order of spins or orbitals brings, so the crystal may be unstable against one.", "The hull is built from a list of measured and predicted phases of these elements, in the same method. Most of those were relaxed by a learned potential and then loosely by DFT, which in a few left the potential's cell as it was.", "In our tests the cohesive energies of 22 transition metals missed by 0.4 eV per atom on average, and a compound carries its elements' errors in proportion.", "A real form can lie above another if it is made at high pressure or temperature. DFT can also misrank two forms, as r²SCAN puts rutile above anatase, and hcp Co above bcc."], "caution": "Some of these results are doubtful; see the notes after them.", "structure": {"cell": {"a": 12.847, "b": 3.917, "c": 6.519, "beta": 101.44}, "sites": [["Pd", "4a", 0, 0, 0], ["Br", "8f", 0.1327, 0.1881, 0.3019]], "relaxed_in": "r²SCAN+rVV10", "before_relaxation": {"source": "a calculated one from the Materials Project", "space_group": "C2/c", "cell": {"a": 13.252, "b": 4.115, "c": 6.6, "beta": 101.33}, "sites": [["Pd", "4a", 0, 0, 0], ["Br", "8f", 0.1287, 0.1688, 0.3011]]}}, "values": {"formation_energy_eV_per_atom": -0.379, "energy_above_hull_meV_per_atom": 21, "cohesive_energy_eV_per_atom": 2.85, "band_gap_eV": 0.76, "gap_is_direct": false, "least_direct_gap_eV": 1.23, "density_g_per_cm3": 5.5, "volume_Å3_per_atom": 26.8, "magnetic_order": "none", "dimensions_of_bonding": 1, "is_polar": false, "nearest_neighbours_Å": {"Pd–Br": 2.45}, "neighbours": {"Pd": "4 Br at 2.45 Å [PdBr₄ square, angles 86 to 94°]", "Br": "2 Pd at 2.45 Å (84° apart)"}, "shortest_distances_of_other_pairs_Å": {"Pd–Pd": 3.26}, "lowest_mixture_of_other_formulas": [{"formula": "Pd3Br8", "space_group": "P4_32_12", "share_of_atoms": 0.733, "formation_energy_eV_per_atom": -0.371, "structure_is_by_analogy": true}, {"formula": "PdBr", "space_group": "R-3m", "share_of_atoms": 0.267, "formation_energy_eV_per_atom": -0.268, "structure_is_from": "Alexandria"}], "energy_above_that_mixture_meV_per_atom": -36}, "measured": ["Measured at an unlisted temperature: a = 13.177 Å, b = 3.960 Å, c = 6.590 Å and β = 107.07° (Brodersen et al., Zeitschrift für anorganische und allgemeine Chemie 348, 162, 1966; COD 1534319). The relaxed volume is 2.2% smaller. In the measured cell, the relaxed fractional coordinates put every atom within 0.23 Å of its measured place.", "Measured on PdBr2 (P21/c): cohesive energy 2.47 eV per atom (heats of formation).", "Measured on PdBr2 (monoclinic, P21/c): density 5.173 g/cm³ (289 K).", "Measured on PdBr2 (P21/c): density 5.17 g/cm³ (289 K).", "Measured on PdBr2 (amorphous): density 5.173 g/cm³ (288 K).", "Measured on PdBr2 (P21/c): formation enthalpy -104.2 kJ/mol (298 K).", "Measured on PdBr2 (P21/c): formation enthalpy -104.2 kJ/mol, or -0.36 eV/atom (298 K).", "Measured: volume 27.39 Å³/atom (diffraction)."], "notes_on_the_results": {"notes": ["Through its 4 Br, Pd shares edges with 2 Pd.", "The strongest bonds, judged by their lengths, form chains, and the shortest contact between those is Br–Br at 3.59 Å.", "The formation energy is relative to fcc Pd (ferromagnetic in r²SCAN+rVV10, unlike the real metal; the moments lower that metal by about 10 meV per Pd atom) and solid Br₂.", "The crystal lies 21 meV per atom above another structure of this formula, one built by analogy with a form of PdI₂, in space group P2_1/c. That structure has a formation energy of −0.400 eV per atom and 26.0 Å³ per atom, and is listed with 12 atoms in its primitive cell. On its own mesh of k-points, that structure's gap is 1.1 eV in r²SCAN+rVV10.", "No moments survive from a start with parallel spins.", "The band gap is indirect, from Γ to a point near k = (0.85, 0.02, −0.53). The least direct gap lies at a point near k = (0.72, 0.02, −0.45). Here k is in the reciprocal axes of the conventional cell.", "In our tests on compounds of Rh, Ir, Pd, Pt or Au with oxygen or a halogen, so narrow a gap in r²SCAN+rVV10 was typically 45 to 65% narrower than HSE06's, which may itself be too wide."]}, "run_times": {"relaxation_and_ground_state": ["r²SCAN+rVV10 single point, 2 runs (6 atoms): 12 s (72 k-points, spin-polarised) and 12 s (288 k-points) on 4 vCPUs (AMD EPYC).", "r²SCAN+rVV10 relaxation, 2 runs (6 atoms): 7 s (240 k-points, 2 steps) and 9 s (120 k-points, 7 steps) on 16 vCPUs (AMD EPYC).", "r²SCAN+rVV10 single point with band energies (6 atoms, 128 k-points, bands at 226 k-points): 10 s on 16 vCPUs (AMD EPYC).", "r²SCAN+rVV10 single point with band energies, 2 runs (6 atoms, 128 k-points): 10 s (bands at 40 k-points) and 13 s (bands at 15 k-points) on 4 vCPUs (AMD EPYC).", "Together these used 10 vCPU-minutes."]}}